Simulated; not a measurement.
{"formula": "LaMnCoSi2", "space_group": "I-4m2", "property": "surface energy and work function", "of": {"face": "(0 0 1)", "terminations": ["La, with Si at 1.30 Å beneath it as cut", "Si, with MnCo at 1.27 Å beneath it as cut"]}, "method": {"name": "r²SCAN on a slab", "program": "dft", "known_error": "In our r²SCAN tests on four faces of Fe and Ni, work functions were 0.25 to 1.0 eV too low, and Fe's mean surface energy matched measurement; other magnets' are untested."}, "notes": ["The slab was started in the crystal's magnetic order, and no other was tried at the face.", "The surface stress is rough: in our test on one face of a metal, it went from 0.8 to 1.9 N/m with the mesh and the thickness.", "The moments are sizes, for each element's outermost atoms, however deep those lie. Each is within a sphere whose radius is about 0.4 of its atom's shortest bond, so a change in that bond at the face changes the value by that alone.", "The cut breaks 23.9 La–Si (3.17 Å), 12.0 La–Co (3.29 Å), 12.0 La–Mn (3.29 Å) and 6.0 Si–Si (2.60 Å) bonds per nm², for the two new faces together.", "The slab's two sides differ, so its energy and stress are their means, and any pair of numbers is in the order of the terminations.", "The slab is bare and stoichiometric. A learned potential (PET-OMat) chose its cut and starting positions, from which r²SCAN relaxed it, with its middle held. A reconstruction may have been missed, and no other thickness was tried.", "The remaining notes are on the crystal's structure and ground state.", "r²SCAN puts the magnetic metals Cr, Fe and Co too low in energy beside many of their compounds, so one that has been made can seem unstable, most of all where that element is among its competing phases.", "r²SCAN can give a metal moments that are too large, or that the real one lacks, and can choose the wrong order."], "structure": {"cell": {"a": 4.091, "c": 10.289}, "sites": [["La", "2a", 0, 0, 0], ["Mn", "2c", 0, 0.5, 0.25], ["Co", "2d", 0, 0.5, 0.75], ["Si", "4e", 0, 0, 0.3738]], "relaxed_in": "r²SCAN", "starting_structure": "a calculated one from the Open Quantum Materials Database", "slab": {"atoms": 20, "thickness_A": 20.6, "surface_cell": {"a": 4.09, "b": 4.09, "gamma": 90.0}}}, "values": {"mean_surface_energy_J_per_m2": 1.53, "work_function_eV": [2.43, 4.96], "mean_tensile_surface_stress_averaged_over_directions_N_per_m": 0.8, "outer_atoms_move_out_from_slab_middle_A": [{"La": -0.2}, {"Si": -0.27}], "moment_within_spheres_of_topmost_atoms_μB": [{"Mn": 3.14, "Co": 1.25}, {"Mn": 2.78, "Co": 1.07}], "their_moment_within_spheres_in_the_crystal_μB": [{"Mn": 3.26, "Co": 1.24}, {"Mn": 3.26, "Co": 1.24}]}, "ground_state": {"method": "r²SCAN", "program": "dft", "energy_above_hull_meV_per_atom": 27, "magnetic_order": "antiferromagnetic"}, "notes_on_the_results": {"notes": ["Another cut of this face gives 1.56 J/m²."]}, "run_times": {"this_property": ["The learned potential PET-OMat, first guess at the structure, which DFT may not use (10 atoms): 11 s on 4 vCPUs (AMD EPYC).", "The learned potential PET-OMat, screening and relaxations of candidate slabs, 3 runs (at most 96 atoms): from 39 s (1 face) to 2.7 min (13 faces) on 16 vCPUs, summing to 4.5 min.", "r²SCAN relaxation in a fixed cell, 5 runs (spin-polarised, cell with vacuum): from 85 s (20 atoms, 81 k-points, 5 steps) to 2.7 min (40 atoms, 49 k-points, 4 steps) on 16 vCPUs (Intel Xeon), summing to 9.6 min.", "r²SCAN relaxation in a fixed cell (80 atoms, 15 k-points, spin-polarised, cell with vacuum, 6 steps): 13 min on 32 vCPUs (Intel Xeon).", "r²SCAN single point, 11 runs (spin-polarised): from 27 s (10 atoms, 1,400 k-points) to 25 min (80 atoms, 28 k-points, cell with vacuum) on 16 vCPUs, summing to 44 min.", "Together these used 23 vCPU-hours.", "These runs were for 6 cuts of its faces together."]}}